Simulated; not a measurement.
{"material": "amorphous Si₄₃H₃₆N₂₁ at 2.066 g/cm³", "nominal_atomic_percent": {"H": 36.0, "N": 21.0, "Si": 43.0}, "how_its_cells_were_made": "Learned potentials (NEPs) cooled 6 melts of about 133 atoms (starting temperature 2800 to 3300 K) at 6.1 to 120 K/ps, at the stated density. Of several coolings of each, the amorphous one of lowest energy was annealed by the learned potential PET-MAD. The amorphous ones were 4 from NEP89 and 2 from the NEP fitted to PBEsol. VASP, in r²SCAN+rVV10 without spin, then relaxed each glass's atoms at 0 K. Springs hindered gas molecules from forming while it was hot. The density is an input. So fast a quench leaves far more dangling bonds than a real film has, and the composition may really crystallise or unmix.", "cells": 6, "density": {"method": "It's an input.", "g_per_cm3": 2.07}, "pressure": {"method": "The static pressure at that density, in r²SCAN+rVV10 by our DFT code.", "known_error": "It was within 1.5 GPa of VASP's in 19 films. It depends on the quench, and isn't a prediction of a deposited film's stress.", "gpa": 1.5}, "thermal_conductivity": {"method": "Calculated by the harmonic theory of Allen and Feldman, in r²SCAN+rVV10 without spin, by our plane-wave PAW DFT code. That relaxed each cell's atoms again at its volume, to 0.003 eV/Å, and found its force constants by perturbation theory, at 500 eV and the k-point (¼, ¼, ¼). They were interpolated to 4×4×4 wavevectors, with the long-ranged forces of the Born charges. Those forces are left out in cells 1 and 5, where the filled and empty levels at that k-point, which may be a defect's, lie within 0.5 eV, and the levels there are smeared by 0.05 eV. A mode's diffusivity sums its couplings to the others by the heat flux, and we gave that sum's delta function a Gaussian's standard deviation of 1.4 to 1.5 meV, which is four spacings of the lower half of the modes. The modes have Bose–Einstein statistics, and the structure is frozen at every temperature. Anharmonicity, the long free paths of sound waves, any electrons' heat and a film's interfaces are left out.", "known_error": "It failed its check, and can read far too low. For 17 films of silicon nitride, silicon and carbon at room temperature, it gave a median 0.7 of the measured value, and 0.4 to 1.0 for eight in ten. It told them apart no better than one constant does. Hydrogenated silicon came out at a third of the measured value, and a bulk diamond-like carbon at under a tenth. Three carbon films read 0.8 to 1.5 at room temperature, and 0.4 to 0.9 at 100 K.", "numerical_tests": "In tests on ten networks' cells, more k-points moved the value at 300 K by 1% or less, and the Born charges' forces by up to 3%. Twice the atoms raised silicon's by 11%. VASP's force constants, with our own sum, agreed within about 1% in one cell.", "cautions": ["Some of these results are doubtful; see the notes after them."], "at_300_k_w_per_m_k": 0.584, "its_standard_error_over_the_cells": 0.007, "by_cell_at_300_k_w_per_m_k": {"1": 0.586, "2": 0.591, "3": 0.581, "4": 0.555, "5": 0.586, "6": 0.607}, "thermal_diffusivity_at_300_k_mm2_per_s": 0.327, "by_temperature_w_per_m_k": {"100 K": 0.309, "150 K": 0.418, "200 K": 0.492, "250 K": 0.545, "300 K": 0.584, "400 K": 0.636, "500 K": 0.667, "600 K": 0.687}, "notes_on_the_results": {"cautions": ["In cell 2, halving or doubling the Gaussian changes the value at 100 K by 10%."]}}, "minimum_thermal_conductivity": {"method": "Cahill and Pohl's formula, for comparison, with the speeds of sound from Voigt's averages of VASP's r²SCAN+rVV10 elastic constants. For those a learned potential proposed how the ions follow a strain.", "known_error": "For 17 films, the value at 300 K was a median 0.75 of the measured one, and 0.55 to 1.5 for eight in ten. It told them apart no better than one constant does.", "longitudinal_and_transverse_speeds_km_per_s": [6.78, 3.91], "at_300_k_w_per_m_k": 1.2, "at_high_temperature_w_per_m_k": 1.5}, "thermodynamics": {"method": "Our harmonic sums over the same r²SCAN+rVV10 modes of our DFT code, at constant volume.", "known_error": "They weren't checked against measurements. They leave out anharmonicity, expansion, the glass transition and the configurational entropy.", "heat_capacity_j_per_g_k": {"100 K": 0.277, "150 K": 0.452, "200 K": 0.611, "250 K": 0.749, "300 K": 0.865, "400 K": 1.04, "500 K": 1.16, "600 K": 1.24}, "vibrational_entropy_at_300_k_j_per_k_and_mole_of_atoms": 11.7, "zero_point_energy_mev_per_atom": 138.0}, "vibrations": {"method": "Our sums over the same harmonic r²SCAN+rVV10 modes and Allen–Feldman diffusivities of our DFT code, with the cells pooled. A participation ratio is 1 where all atoms share a mode's energy equally.", "known_error": "They weren't checked against measurements. In four cells of various glasses, VASP's wavenumbers agreed within about 5 cm⁻¹ (root mean square). So small a cell describes the lowest band poorly, and overstates a localised mode's participation ratio.", "columns": ["per cent of the modes", "their mean diffusivity in mm²/s", "per cent of the conductivity at 300 K", "their mean participation ratio at Γ", "per cent of the infrared intensity at Γ, by the Born charges of cells 2, 3, 4 and 6"], "by_wavenumber_per_cm": {"0 to 200": [14.5, 0.63, 50.8, 0.29, 0.5], "200 to 400": [19.5, 0.337, 32.1, 0.32, 2.3], "400 to 600": [18.5, 0.158, 10.9, 0.23, 7.6], "600 to 800": [14.5, 0.087, 3.1, 0.12, 25.4], "800 to 1000": [16.6, 0.117, 2.9, 0.16, 41.8], "1000 to 1200": [4.2, 0.061, 0.3, 0.06, 6.5], "1200 to 1400": [0.1, 0.008, 0.0, 0.01, 0.7], "1400 to 1600": [0.2, 0.006, 0.0, 0.02, 0.7], "1600 to 1800": [0.1, 0.013, 0.0, 0.01, 1.2], "1800 to 2000": [0.1, 0.002, 0.0, 0.01, 0.2], "2000 to 2200": [4.5, 0.005, 0.0, 0.01, 6.6], "2200 to 2400": [6.2, 0.005, 0.0, 0.01, 6.2], "3400 to 3600": [0.8, 0.0, 0.0, 0.01, 0.3], "3600 to 3800": [0.1, 0.0, 0.0, 0.01, 0.1]}}, "dielectric_response": {"method": "Perturbation theory in r²SCAN+rVV10 by our DFT code, on a shifted 2×2×2 mesh, with the ions' part from the harmonic modes at Γ. One soft mode can dominate that part in a cell, so these are medians over cells 2, 3, 4 and 6.", "known_error": "These weren't checked against measurements, and defect levels in a quenched cell's gap can inflate them. In 16 cells the electronic constant was a median 7% above that of a method in VASP, and the static one 11%.", "electronic_dielectric_constant": 5.58, "static_dielectric_constant": 7.87, "mean_born_charges_e": {"H": -0.46, "N": -2.64, "Si": 1.68}}, "run_times": ["r²SCAN+rVV10 relaxation, perturbation theory and Allen–Feldman sums in our DFT code, 2 runs (133 to 134 atoms): 1,746 to 1,809 s each on 16 vCPUs (AMD EPYC).", "r²SCAN+rVV10 relaxation, perturbation theory with a field and Allen–Feldman sums in our DFT code, 4 runs (133 to 134 atoms): 1,692 to 2,038 s each on 16 vCPUs (AMD EPYC)."]}